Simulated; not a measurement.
{"formula": "RbCePo2", "space_group": "P6_3/mmc", "property": "a calculation that gave no result", "of": {"calculation": "harmonic phonons", "settings": {"functional": "r2SCAN"}}, "method": {"name": "harmonic phonons, for the crystal as relaxed in r²SCAN+rVV10", "program": "dft"}, "notes": ["The remaining notes are on the crystal's structure and ground state.", "One compound that might be among its lowest competing phases, Ce₁₀Po₁₉ (structure by analogy, space group P4_2/n, with 58 atoms in its primitive cell), went uncalculated, so the energy above the hull may be too low.", "Nearly all the compounds of Po from which the hull is built are copies of like elements' compounds, so a missing competing phase is likelier than usual.", "r²SCAN leaves the 4f electron of trivalent Ce at the Fermi level, which can make an insulator a metal. A partly filled 4f shell has several states in r²SCAN, and a calculation can end in one that is up to 0.1 eV per atom above the lowest.", "r²SCAN+rVV10 can choose the wrong magnetic order, or give one to a crystal that really has none."], "caution": "The crystal's structure or ground state is in some doubt; see the notes after the results.", "structure": {"cell": {"a": 4.728, "c": 17.349}, "sites": [["Rb", "2c", "1/3", "2/3", 0.25], ["Ce", "2a", 0, 0, 0], ["Po", "4f", "1/3", "2/3", 0.6051]], "relaxed_in": "r²SCAN+rVV10", "starting_structure": "a calculated one, made by putting other elements into a structure from the Materials Project or the Crystallography Open Database, with its cell estimated from like compounds, by learned potentials and a fit to DFT's volumes"}, "ground_state": {"method": "r²SCAN+rVV10", "program": "dft", "energy_above_hull_meV_per_atom": 0, "magnetic_order": "antiferromagnetic", "kind_of_order_is_decided_in_this_method": false}, "notes_on_the_results": {"notes": ["It was stopped before it finished.", "The remaining notes are on the crystal's structure and ground state.", "The magnetic order is undecided, since the states that were compared may fill their orbitals differently.", "Relaxing the crystal in its magnetic order failed or led to another order, so its structure is not its own minimum.", "The ground state's band edges weren't searched for again with spin–orbit coupling, so its gap with that may be too wide.", "Beside the open 4f shell of trivalent Ce, the gap in r²SCAN+rVV10 usually opens at the 4f levels, and one of this size was typically a third of HSE06's in our tests."]}, "run_times": {"this_calculation": ["r²SCAN+rVV10 single point, 18 runs (spin-polarised): from 7.9 min (16 atoms, 48 k-points) to 2.1 h (32 atoms, 24 k-points) on 16 vCPUs, summing to 16 h.", "r²SCAN+rVV10 single point, 20 runs (32 atoms, 24 k-points, spin-polarised): 69 min to 2.6 h each on 32 vCPUs (Intel Xeon), summing to 35 h.", "r²SCAN+rVV10 single point, with its SCF unconverged, 36 runs (spin-polarised): from 37 min to 3.6 h (both of those: 32 atoms, 24 k-points) on 16 vCPUs, summing to 68 h.", "PBEsol+U single point, 4 runs (16 atoms, spin-polarised): from 32 s (8 k-points, light settings) to 15 min (18 k-points) on 4 vCPUs (Intel Xeon), summing to 18 min.", "PBEsol+U search for the lowest filling of the orbitals, 2 runs (16 atoms, 6 k-points, spin-polarised, light settings): 31 s to 15 min each on 4 vCPUs (Intel Xeon).", "PBEsol+U relaxation, 2 runs (16 atoms, spin-polarised): 1.8 min (64 k-points, 2 steps) and 3.6 min (18 k-points, 10 steps) on 16 vCPUs (Intel Xeon).", "PBEsol+U single point with band energies, 4 runs (16 atoms, 64 k-points, spin-polarised): from 21 s (bands at 5 k-points) to 77 s (bands at 32 k-points) on 16 vCPUs, summing to 3.4 min.", "PBEsol+U DFPT permittivity and Born charges with their ground state (16 atoms, 32 k-points, 448-point k-mesh for the field's response in a reduced basis, spin-polarised): 24 min on 32 vCPUs (Intel Xeon).", "Together these used 2493 vCPU-hours."]}}